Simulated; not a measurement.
{"formula": "TbHo3S6", "space_group": "P2_1/m", "property": "point defect", "of": {"defect": "Ho on Tb's site"}, "method": {"name": "r²SCAN supercell at one k-point, searched from several starting structures in PBEsol, corrected for its size, and set against HSE06's band edges, with the 4f electrons of Ho held in the core, as many as Ho³⁺ has", "program": "VASP 6.6.1, with our DFT code for the band edges and the permittivity, and pydefect 0.10.1 for the correction", "known_error": "This sort of defect wasn't checked systematically, but donors' levels deeper than 0.1 eV were 0.4 eV from measured ones on average, and anion vacancies' 0.6 eV; any level at which the 4f shell of Ho gains or loses an electron is missing, and so is any charge that needs one; formation energies were 0.5 eV off for Schottky and Frenkel pairs, nearly all in halides, and a like calculation of neutral oxygen vacancies was 0.8 eV off."}, "notes": ["Charges from +2 to −2 were calculated, in a supercell of 60 atoms whose images lie 11.0 Å apart. There, at one mean-value k-point, away from Γ, VASP relaxed 16 defect structures with PBEsol, and then, with r²SCAN, the best at each charge that the defect held. A relaxation stops, often at its first step in the second functional, once it is predicted to gain under 4 meV more in the first or 8 meV in the second, and that gain is counted. One that runs out of steps may have up to 50 meV left. The size correction (after Kumagai and Oba) uses a static permittivity of 14.6 to 17.7 by axis.", "An electron that might trap itself beside it wasn't sought. Only the nearest neighbours are listed, so longer bonds may be left out.", "The remaining notes are on the crystal's structure and ground state.", "Tb and Ho are calculated as trivalent, with their 4f electrons held in the core, so those moments and levels are left out. Their PAW files are pslibrary's, regenerated with an added f projector that was set by agreement with VASP.", "The gap in r²SCAN is typically 20 to 30% too narrow, by our tests."], "structure": {"cell": {"a": 10.966, "b": 3.925, "c": 11.233, "beta": 108.77}, "sites": [["Tb", "2e", 0.0452, 0.25, 0.1913], ["Ho", "2e", 0.1611, 0.25, 0.5843], ["Ho", "2e", 0.4343, 0.25, 0.3317], ["Ho", "2e", 0.682, 0.25, 0.0032], ["S", "2e", 0.1122, 0.25, 0.9626], ["S", "2e", 0.3973, 0.25, 0.5623], ["S", "2e", 0.4774, 0.25, 0.1127], ["S", "2e", 0.7433, 0.25, 0.7757], ["S", "2e", 0.8077, 0.25, 0.2509], ["S", "2e", 0.9184, 0.25, 0.5975]], "relaxed_in": "r²SCAN", "starting_structure": "a calculated one from the Alexandria database"}, "values": {"host_band_gap_eV": 1.9, "stable_charges": [0], "transition_levels": [], "formation_energy_with_fermi_level_at_valence_band_top_eV": {"+2": 0.26, "0": 0.14}, "formation_energy_with_fermi_level_in_mid_gap_eV": 0.14, "growth_for_these_energies": {"favours_the_defect": "most", "chemical_potentials_from_elements_at_0_K_eV": {"Ho": -2.13, "Tb": -2.13}, "in_equilibrium_with": ["solid Ho₂S₃ (structure by analogy)", "solid Tb₂S₃ from the Materials Project"]}}, "ground_state": {"method": "r²SCAN", "program": "our DFT code", "energy_above_hull_meV_per_atom": 3, "magnetic_order_without_4f_moments": "none"}, "notes_on_the_results": {"notes": ["Aligned by the mean electrostatic potential, HSE06's valence-band top lies 0.36 eV below r²SCAN's, and its conduction-band bottom 0.10 eV above r²SCAN's, whose gap is 1.44 eV with the supercell's settings. The 4f electrons of Tb and Ho are held in the core, so any band edge, level or trapping that they would bring is left out. Unless it is said below, a deep level stays put while those edges move, so its depth changes by that edge's shift.", "The defect is neutral at every Fermi level, with no level in the gap. No positive state was found to be stable in the gap (though the crossing (+2/0) lies only 0.06 eV inside the valence band).", "At a charge of 0, it has 8 S at 2.78 to 3.02 Å, where Tb had 8 S at 2.81 to 3.00 Å.", "At a charge of +2 it or the atoms near it can rearrange, but the best such structure that was found misses being stable by 0.12 eV where it comes nearest: it has 8 S at 2.74 to 3.24 Å, where Tb had 8 S at 2.81 to 3.00 Å, and one S atom has moved 0.9 Å off its site, and two S have formed a bond of 2.11 Å.", "These energies put the crystal 3 meV per atom above its competing phases of other formulas, which is within the functional's error, so it is taken as level with them, which narrows the chemical potentials' range or fixes them."]}, "run_times": {"this_property": ["Our DFT code, r²SCAN single point (20 atoms, 24 k-points): 16 s on 4 vCPUs (Intel Xeon).", "Our DFT code, HSE06 single point (20 atoms, 48 k-points): 2.0 min on 32 vCPUs (Intel Xeon).", "Our DFT code, r²SCAN single point with band energies (20 atoms, 48 k-points, bands at 4 k-points): 31 s on 4 vCPUs (Intel Xeon).", "Our DFT code, r²SCAN DFPT Γ-point phonons, permittivity and Born charges with their ground state (20 atoms, 48 k-points, 336-point k-mesh for the field's response in a reduced basis): 26 min on 16 vCPUs (Intel Xeon).", "pydefect, finite-size charge corrections, 20 runs: 1 to 5 s each on 4 vCPUs (AMD EPYC), summing to 46 s.", "Its runs, timed or not, include those on the perfect crystal, and any on an element, but not those behind its hull of competing phases."]}}